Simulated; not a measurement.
{"formula": "ZrZnSi", "space_group": "Pnma", "property": "plasma frequency and Fermi velocity", "method": {"name": "r²SCAN", "program": "The DFT code and BoltzTraP2 26.3.1", "known_error": "In our tests on 28 metals, its plasma frequencies missed the measured ones by 13% in the median and were mostly too high, most of all in the magnets Fe and FeSn, at 1.7 and 2.6 times the measured."}, "notes": ["BoltzTraP2 interpolated the bands from 3312 irreducible k-points. The sums over the Fermi surface are at 300 K, without spin–orbit coupling. The plasma frequency is Drude's, unscreened. All electrons are taken to have one mean free path λ, which isn't calculated. Correlations that make electrons heavier are left out."], "values": {"plasma_frequency_eV": 2.49, "rms_fermi_velocity_1e5_m_per_s": 5.2, "resistivity_times_mean_free_path_1e-16_ohm_m2": 45.0, "lowest_plasma_frequency_eV": 2.34, "highest_plasma_frequency_eV": 2.6, "resistivity_times_mean_free_path_along_best_axis_1e-16_ohm_m2": 42.3, "resistivity_times_mean_free_path_along_worst_axis_1e-16_ohm_m2": 46.9}, "structure": {"cell": {"a": 6.531, "b": 3.894, "c": 7.687}, "sites": [["Zr", "4c", 0.0108, 0.25, 0.1769], ["Zn", "4c", 0.1726, 0.25, 0.5803], ["Si", "4c", 0.2824, 0.25, 0.8909]], "relaxed_in": "r²SCAN", "starting_structure": "a calculated one from the Open Quantum Materials Database"}, "ground_state": {"method": "r²SCAN", "program": "dft", "energy_above_hull_meV_per_atom": 32, "magnetic_order": "none"}, "notes_on_the_results": {"notes": ["The plasma frequency is 2.60 eV along a, 2.53 along c and 2.34 along b, with a root mean square of 2.49. On their own k-mesh, these sums have 0.14 states per eV and atom at the Fermi level.", "The resistivity times λ is 42.3 × 10⁻¹⁶ Ω m² along a, 46.2 along c and 46.9 along b, with a harmonic mean of 45.0."]}, "run_times": {"this_property": ["r²SCAN single point with band energies, 10 runs (12 atoms, 250 k-points): from 6 s (bands at 78 k-points) to 26 s (bands at 184 k-points) on 16 vCPUs, summing to 2.3 min.", "BoltzTraP2, band interpolation and Boltzmann transport, 4 runs (12 atoms, 5 bands): from 4 s (78 irreducible k-points) to 10 s (1,232 irreducible k-points) on 4 vCPUs (AMD EPYC), summing to 23 s.", "BoltzTraP2, band interpolation and Boltzmann transport (12 atoms, 5 bands, 3,312 irreducible k-points): 32 s on 32 vCPUs (Intel Xeon).", "Together these used 55 vCPU-minutes."]}}